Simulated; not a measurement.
{"formula": "BeSiAsP", "space_group": "Cc", "property": "point defect", "of": {"defect": "Be vacancy"}, "method": {"name": "HSE06 supercell at one k-point, with the atoms held where r²SCAN left them after a search in PBEsol, and corrected for its size, with a higher spin's energy counted from its closed shell's by a second code", "program": "VASP 6.6.1, with our DFT code for the band gap and the permittivities, our DFT code for the energy of a higher spin against its closed shell, and pydefect 0.10.1 for the correction", "known_error": "This sort of defect wasn't checked systematically, but donors' levels deeper than 0.1 eV were 0.3 eV from measured ones on average, and anion vacancies' 0.5 eV. None of those checks against measurement had a state whose energy was counted from its closed shell's by a second code, as one is here."}, "notes": ["Charges from +2 to −2 were calculated, in a supercell of 48 atoms whose images lie 9.8 Å apart. There, at one mean-value k-point, away from Γ, VASP relaxed 35 defect structures with PBEsol, and then, with r²SCAN, the best at each charge that the defect held. A relaxation stops, often at its first step in the second functional, once it is predicted to gain under 4 meV more in the first or 8 meV in the second, and that gain is counted. One that runs out of steps may have up to 50 meV left. The size correction (after Kumagai and Oba) uses a static permittivity of 10.1 to 10.5 by axis.", "The remaining notes are on the crystal's structure and ground state.", "The gap in r²SCAN is typically 20 to 30% too narrow, by our tests."], "caution": "Some of these results are doubtful; see the notes after them.", "structure": {"cell": {"a": 7.39, "b": 7.39, "c": 6.372, "beta": 125.22}, "sites": [["Be", "4a", 0, 0.133, 0], ["Si", "4a", 0.0134, 0.3807, 0.4999], ["As", "4a", 0.1241, 0.1164, 0.7501], ["P", "4a", 0.1392, 0.3685, 0.2499]], "relaxed_in": "r²SCAN", "starting_structure": "a calculated one from the Open Quantum Materials Database"}, "values": {"host_band_gap_eV": 1.71, "stable_charges": [2, 0, -1, -2], "further_charges_may_be_stable": true, "transition_levels": [{"charges": "+2/0", "above_valence_band_eV": 0.1, "below_conduction_band_eV": 1.61}, {"charges": "0/-1", "above_valence_band_eV": 0.51, "below_conduction_band_eV": 1.2}, {"charges": "-1/-2", "above_valence_band_eV": 0.95, "below_conduction_band_eV": 0.76}]}, "ground_state": {"method": "r²SCAN", "program": "our DFT code", "energy_above_hull_meV_per_atom": 4, "magnetic_order": "none"}, "notes_on_the_results": {"notes": ["VASP then ran HSE06 on five of the defect's structures and on the perfect cell, with the atoms held. Those are the states that were stable in r²SCAN or might become so, and the hybrid hasn't tested any other charge. The valence-band top is the perfect cell's highest level, moved by r²SCAN's step from its k-point to the true top, and the gap of 1.7 eV is HSE06's by our DFT code.", "As the Fermi level rises through the gap, the defect's charge goes from +2 to 0, then −1, then −2. (+2/0) lies 0.10 eV above the valence-band top and 1.61 eV below the conduction-band bottom. It takes more than one electron at once (negative U), and there the charge +1 lies 0.38 eV higher. (0/−1) lies 0.51 eV above the valence-band top and 1.20 eV below the conduction-band bottom. (−1/−2) lies 0.95 eV above the valence-band top and 0.76 eV below the conduction-band bottom.", "Counting from the valence-band top, the study from r²SCAN's energies, in the same gap, has (+2/0) at 0.26 eV; (0/−1) at 0.27 eV; (−1/−2) at 0.74 eV. Not all of that study's levels are settled.", "At a charge of −2, its 2 nearest P (at first 2.18 Å away) move by under 0.05 Å on average, and its 2 nearest As (at first 2.25 Å away) move about 0.1 Å inwards. At a charge of −1, with one unpaired electron and 50% of the atoms' spin on one As and one P, its 2 nearest P (at first 2.18 Å away) move by under 0.05 Å on average, and its 2 nearest As (at first 2.25 Å away) move about 0.1 Å inwards. At a charge of 0, with two unpaired electrons and 52% of the atoms' spin on two As and one P, its 2 nearest P (at first 2.18 Å away) move by under 0.05 Å on average, and its 2 nearest As (at first 2.25 Å away) move about 0.1 Å inwards. At a charge of +2, one As atom nearby moves 2.0 Å, into the empty site, and then has 2 P at 2.37 Å and 1 As at 2.49 Å.", "Where a closed shell's last filled and first empty orbitals lay close in energy and were at least partly localised, our DFT code relaxed it in r²SCAN both without spin and as a triplet. For the charge of 0, where they lay 0.27 eV apart, the triplet was then relaxed in VASP too, and there it lies 0.02 eV higher than the closed shell. So the spin at 0 is unsure in r²SCAN. Our DFT code then ran HSE06 on both spins, each held at its own structure in r²SCAN. The higher spin's energy is VASP's for the closed shell plus our DFT code's difference, and its atoms' spins are our DFT code's, by Hirshfeld's partition. In HSE06 the triplet at 0 is 0.07 eV lower than the closed shell, and takes its place. That is too near for HSE06 to settle the spin. No state with opposed spins and no net moment was sought.", "At a charge of 0 a carrier has a wide orbital, which in so small a cell gains up to 0.15 eV too much by exchange with itself, so it may be bound that much less.", "At a charge of 0 or above, the vacancy's holes can bond the anions around it in many ways. So further starting structures brought those anions together, or moved one towards the empty site. The most promising new structures, if any, were also relaxed in r²SCAN, and count where it finds them clearly lower. A still lower one isn't ruled out. That near the valence-band top, and at so high a charge, (+2/0) may not lie in the gap at all, given the error of the correction for the cell's size.", "Each charge's spin was chosen at a k-point that splits degenerate levels, and in PBEsol unless another came close there or a triplet was run as above, so a higher one may be the true one. At a charge of +2 it has in effect become As on Be's site beside a vacancy of As. No barrier to that change was calculated, so a plain vacancy may persist, with other levels. Only the nearest neighbours are listed, so longer bonds may be left out.", "The study in r²SCAN has these doubts, which the hybrid hasn't tested. With the Fermi level at the valence-band top, Si on Be's site and a distant vacancy of Si together cost 1.0 eV less, so there this vacancy may turn into such a pair."]}, "run_times": {"this_property": ["Our DFT code, r²SCAN single point (8 atoms, 75 k-points): 9 s on 4 vCPUs (AMD EPYC).", "Our DFT code, HSE06 single point with band energies, 2 runs (8 atoms, 5×5×5 k-mesh): 47 s (bands at 1 k-point) and 58 s (bands at 2 k-points) on 16 vCPUs (AMD EPYC).", "Our DFT code, r²SCAN single point with band energies (8 atoms, 128 k-points, bands at 4 k-points): 12 s on 4 vCPUs (AMD EPYC).", "Our DFT code, r²SCAN DFPT Γ-point phonons, permittivity and Born charges with their ground state (8 atoms, 147 k-points, 686-point k-mesh for the density and further k-points of its own for the field's response): 75 s on 16 vCPUs (AMD EPYC).", "pydefect, finite-size charge corrections, 29 runs: 2 to 3 s each on 4 vCPUs, summing to 59 s.", "Our DFT code, r²SCAN relaxation of a supercell's atoms, to compare its spins, 2 runs (47 atoms, 1 k-point): 49 s (3 steps) and 3.7 min (spin-polarised, 5 steps) on 4 vCPUs (Intel Xeon).", "Our DFT code, HSE06 single point of a supercell, to compare its spins, 2 runs (47 atoms, 1 k-point): 42 s and 3.6 min (spin-polarised) on 4 vCPUs (Intel Xeon).", "Its runs, timed or not, include those on the perfect crystal, and the semilocal search for the defect's structures."]}}